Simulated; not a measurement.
{"formula": "C19H18O2", "space_group": "Cc", "property": "refractive index and optical absorption", "method": {"name": "r²SCAN+rVV10 by independent particles, moved to HSE06's gap, without excitons, local fields, phonons or spin–orbit coupling", "program": "dft", "known_error": "In our tests on three crystals of molecules or rare-gas atoms the refractive index was 6 to 9% too high, partly because their relaxed cells are denser than the measured ones."}, "notes": ["Local fields, which are strong in a molecule or a molecular ion, would lower the index most along its bonds, and can halve the birefringence, though they hardly changed a carbonate's.", "The onsets rest on HSE06's gap, which is too narrow in such crystals, and leave out excitons, which lower a real edge and so take back much of that error, or reverse it. In our two tests, that gap lay 0.3 and 0.4 eV above the measured edge of absorption.", "Coordinates of k are in the reciprocal axes of the conventional cell.", "The remaining notes are on the crystal's structure and ground state.", "In a crystal of molecules, the gap in r²SCAN+rVV10 was typically 35 to 45% narrower than by G₀W₀ in our tests."], "structure": {"cell": {"a": 15.804, "b": 12.438, "c": 7.554, "beta": 111.3}, "sites": [["C", "4a", 0, 0.0537, 0], ["C", "4a", 0.0012, 0.3072, 0.7828], ["C", "4a", 0.0263, 0.4385, 0.0328], ["C", "4a", 0.0513, 0.1986, 0.3023], ["C", "4a", 0.0902, 0.0746, 0.0975], ["C", "4a", 0.0948, 0.3079, 0.8224], ["C", "4a", 0.1158, 0.1483, 0.2494], ["C", "4a", 0.1182, 0.4421, 0.0634], ["C", "4a", 0.1531, 0.3748, 0.9595], ["C", "4a", 0.2736, 0.3721, 0.5068], ["C", "4a", 0.2987, 0.3, 0.6608], ["C", "4a", 0.3388, 0.42, 0.4533], ["C", "4a", 0.3678, 0.125, 0.3644], ["C", "4a", 0.3883, 0.275, 0.7606], ["C", "4a", 0.4129, 0.1984, 0.9271], ["C", "4a", 0.4318, 0.3969, 0.5517], ["C", "4a", 0.443, 0.26, 0.1177], ["C", "4a", 0.4575, 0.3228, 0.7073], ["C", "4a", 0.4669, 0.1279, 0.3932], ["H", "4a", -0.0004, 0.4876, 0.1195], ["H", "4a", 0.0728, 0.2558, 0.4183], ["H", "4a", 0.1219, 0.2532, 0.7442], ["H", "4a", 0.1421, 0.036, 0.0578], ["H", "4a", 0.1622, 0.4961, 0.1695], ["H", "4a", 0.1871, 0.166, 0.324], ["H", "4a", 0.2253, 0.3744, 0.9856], ["H", "4a", 0.2023, 0.3888, 0.4301], ["H", "4a", 0.2471, 0.2614, 0.7012], ["H", "4a", 0.3207, 0.4762, 0.335], ["H", "4a", 0.3235, 0.0735, 0.1025], ["H", "4a", 0.3316, 0.073, 0.824], ["H", "4a", 0.3365, 0.2044, 0.327], ["H", "4a", 0.3597, 0.0998, 0.4958], ["H", "4a", 0.3813, 0.2893, 0.1356], ["H", "4a", 0.4693, 0.1471, 0.926], ["H", "4a", 0.4816, 0.3308, 0.1062], ["H", "4a", 0.4794, 0.5014, 0.3808], ["O", "4a", 0.3183, 0.0485, 0.2222], ["O", "4a", 0.3381, 0.1316, 0.9167]], "relaxed_in": "r²SCAN+rVV10", "starting_structure": "a measured one from the Crystallography Open Database"}, "values": {"refractive_index_at_long_wavelengths": 1.81, "electronic_permittivity": 3.29, "refractive_index_at_589_nm": 1.88, "refractive_index_at_589_nm_by_polarisation": {"along b": 1.75, "at 8° from c": 1.8, "nearly perpendicular to the bc plane": 2.06}, "birefringence_at_long_wavelengths": 0.269, "birefringence_at_589_nm": 0.313, "abbe_number": 17, "onset_of_direct_absorption_at_1_per_μm_eV": 3.93, "onset_above_band_gap_eV": 0.04, "onset_of_direct_absorption_at_10_per_μm_eV": 3.98, "direct_absorption_at_589_nm_per_μm": 0, "efficiency_of_an_ideal_solar_cell_0.5_μm_thick_by_direct_absorption_percent": 0.1}, "ground_state": {"method": "r²SCAN+rVV10", "program": "dft", "energy_above_hull_meV_per_atom": 153, "magnetic_order": "none"}, "notes_on_the_results": {"notes": ["Every transition is moved up by 0.68 eV, which makes the least direct gap 3.93 eV, as in HSE06. The band gap in HSE06 is 3.89 eV, and without phonons nothing is absorbed between the two.", "The transition across r²SCAN+rVV10's least direct gap, at the zone-boundary point k = (0.5, 0.5, 0), is weak: its Kane energy 2|p|²/m is 0.24 eV, as a mean over polarisations. The first transition at that point whose mean Kane energy is 1 eV or more lies 0.71 eV higher. But absorption is strong just above that gap, so the transition across the least direct gap doesn't describe the edge.", "Some polarisation reaches 1 per μm at 3.93 eV, and at 4.13 eV all of them do, a spread of 0.20 eV. The first polarisation lies along b and the last at 4° from a, 90° apart.", "Up to 11 eV, the mean ε₂, smoothed by 0.1 eV, has peaks of 2.2 at 4.1 eV, 4.9 at 5.1 eV, 5.4 at 5.8 eV and 1.4 at 7.5 eV.", "The remaining notes are on the crystal's structure and ground state.", "Its volume ends 8% smaller than in the measured structure from which it began. The calculation leaves out thermal and zero-point expansion."]}, "run_times": {"this_property": ["HSE06 single point with band energies (78 atoms, 12 k-points, bands at 4 k-points): 70 s on 32 vCPUs (Intel Xeon).", "r²SCAN+rVV10 single point with independent-particle optics (78 atoms, 30 k-points, 15-point k-mesh for the optics, 282 bands, k·p interpolation between the k-points): 84 s on 16 vCPUs (Intel Xeon).", "r²SCAN+rVV10 single point with independent-particle optics (78 atoms, 30 k-points, 1 k-point for the optics, 106 empty bands): 60 s on 16 vCPUs (Intel Xeon).", "Together these used 76 vCPU-minutes."]}}